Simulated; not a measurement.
{"subject": "Segregation of O to the coincidence interface of Ir(111) with Si-terminated 3C-SiC(111)", "series": ["Guests at the coincidence interface of Ir(111) with Si-terminated 3C-SiC(111), in which the guest changes", "O at the interfaces of Ir (fcc), in which the other material or the faces that meet changes"], "method": "Plane-wave PAW r²SCAN, at a cutoff of 570 eV, with no spin–orbit coupling, zero-point energy or entropy. The periodic cell has 144 sites and one guest for every 0.77 nm² of the interface, 9.4 Å from its images. Its size is fixed, and its second interface, whose atoms are held, is 13.2 Å away across the Ir. The learned potential PET-MAD proposed forms at the interface from 49 starts. r²SCAN relaxed 7 of those forms, mostly the likeliest to be lowest. The perfect crystal, in a cell of 108 sites, was searched likewise. The starts had the guest both on sites and in holes, and an atom that it replaces goes to the perfect crystal. A guest beside a vacancy wasn't tried, and a large one may lie lower there. Nor was it tried on the sites of the SiC or inside that, where it may lie lower. Relaxations ran to 0.015 eV/Å, looser than the program's default, on 6 k-points with a Gaussian smearing of 0.25 eV. Each energy is a single point on 31 k-points, at a smearing of 0.15 eV, with a search for lower electronic states, extrapolated to no smearing. In those the program solves a few k-points and interpolates to the rest, which isn't its default, and the search's trials take a coarser mesh. The other cells' meshes are about as dense. The other methods are such single points on r²SCAN's lowest structures, scaled to their own volume of Ir: PBEsol (510 eV, lengths × 0.9959) and RPBE (510 eV, lengths × 1.011). Neighbours are an element's atoms up to 1.25 times as far as its nearest. A segregation energy is a form's energy less that of the guest's lowest form in the perfect crystal, so a negative one means that the interface binds it. Whether the guest would dissolve or precipitate isn't tested.", "known_errors": "In our tests on 6 cases at interfaces, twice the area moved the lowest segregation energy by 0.04 eV on average (8% of the mean size, and at most 0.11 eV), and the change in the work of separation by 0.07 eV on average (8% of the mean size, and at most 0.18 eV). Harder searches on other potentials found a form over 0.05 eV lower, in the bulk or at the interface, in none of 20 random cases, and on the faces in 4 of 20. None of those tests had a compound wire or SiO2. ", "lab_check": "Too few measurements could be compared to pass or fail our segregation energies at interfaces. Against the only one, a loosely measured enthalpy at Al's interface with Al₂O₃, r²SCAN bound the guest too weakly, by 57% of the measured size.", "clean_interface": {"method": "r²SCAN", "surface_cells_of_wire_and_partner": [4, 3], "angle_between_their_shortest_lattice_vectors_deg": 30.0, "wire_strain_percent": 0, "partner_principal_strains_percent": [1.9, 1.9], "wire_thickness_A": 13.2, "partner_thickness_A": 10.3, "wire_atoms_in_a_full_layer": 12, "wire_atoms_added_at_the_interface": 0, "wires_outer_layers": [{"atoms": 12, "spacing_from_the_partners_first_layer_A": 2.29}], "pairs_across_the_interface": {"Ir-C": {"shortest_A": 2.82}, "Ir-Si": {"shortest_A": 2.41, "within_3.02_A": {"pairs_per_nm2": 23.4, "mean_A": 2.69}}}, "work_of_separation_J_m2": 4.42, "work_of_parting_one_layer_within_the_wire_J_m2": 4.22, "found_by": "learned potentials' searches over translations and the number of the wire's atoms, with the lowest forms relaxed in r²SCAN. The orientation and termination were chosen, and the interface was kept sharp."}, "in_the_perfect_crystal": [{"form": "in place of Ir", "r²SCAN": {"site_without_the_guest": {"neighbours": "12 Ir at a mean 2.72 Å", "Voronoi_volume_A3": 14.2}, "guest_off_that_site_A": 1.2, "guest_to_neighbours_A": {"Ir": [1.98, 1.98, 1.98]}, "guest_Voronoi_volume_A3": 13.6, "largest_move_of_the_host_A": 0.14, "guest_Bader_charge_e": -0.85}}, {"form": "interstitial", "r²SCAN": {"nearest_site_of_the_clean_cell_A": 1.66, "guest_to_neighbours_A": {"Ir": [1.94, 1.94, 1.94, 1.94]}, "guest_Voronoi_volume_A3": 10.7, "largest_move_of_the_host_A": 0.28, "guest_Bader_charge_e": -0.95, "above_the_lowest_eV": 0.3}}], "at_the_interface": [{"form": "interstitial, 0.8 Å from the plane, towards the SiC", "such_places_per_nm2": 11.72, "r²SCAN": {"nearest_site_of_the_clean_cell_A": 1.08, "guest_to_neighbours_A": {"C": [1.45], "Si": [1.64]}, "guest_Voronoi_volume_A3": 10.4, "largest_move_of_the_host_A": 0.43, "guest_Bader_charge_e": -1.37, "segregation_energy_eV": -2.44}}, {"form": "in place of Ir, 0.3 Å from the plane", "such_places_per_nm2": 11.72, "r²SCAN": {"site_without_the_guest": {"neighbours": "1 Si at a mean 2.41 Å and 9 Ir at a mean 2.72 Å", "Voronoi_volume_A3": 14.8}, "guest_off_that_site_A": 1.29, "guest_to_neighbours_A": {"Si": [1.67], "Ir": [2.03, 2.1]}, "guest_Voronoi_volume_A3": 14.4, "largest_move_of_the_host_A": 0.21, "guest_Bader_charge_e": -1.29, "segregation_energy_eV": -2.41}}, {"form": "interstitial, on the plane", "such_places_per_nm2": 11.72, "r²SCAN": {"nearest_site_of_the_clean_cell_A": 1.48, "guest_to_neighbours_A": {"Si": [1.69], "Ir": [2.01, 2.05, 2.1]}, "guest_Voronoi_volume_A3": 10.5, "largest_move_of_the_host_A": 0.38, "guest_Bader_charge_e": -1.28, "segregation_energy_eV": -2.23}}, {"form": "off its site, 0.3 Å from the plane, with one Ir site (the roomiest) left empty 1.7 Å away", "such_places_per_nm2": 3.91, "r²SCAN": {"site_without_the_guest": {"neighbours": "9 Ir at a mean 2.71 Å, 1 C at a mean 2.82 Å and 3 Si at a mean 2.97 Å", "Voronoi_volume_A3": 14.8}, "guest_off_that_site_A": 1.69, "guest_to_neighbours_A": {"Si": [1.68], "Ir": [1.97, 2.08]}, "guest_Voronoi_volume_A3": 14.0, "largest_move_of_the_host_A": 0.31, "guest_Bader_charge_e": -1.28, "segregation_energy_eV": -1.99}}, {"form": "interstitial, 0.9 Å from the plane, towards the SiC", "such_places_per_nm2": 11.72, "r²SCAN": {"nearest_site_of_the_clean_cell_A": 0.89, "guest_to_neighbours_A": {"C": [1.46], "Si": [1.64]}, "guest_Voronoi_volume_A3": 10.5, "largest_move_of_the_host_A": 0.85, "guest_Bader_charge_e": -1.37, "segregation_energy_eV": -1.77}}, {"form": "interstitial, on the plane", "such_places_per_nm2": 11.72, "r²SCAN": {"nearest_site_of_the_clean_cell_A": 1.41, "guest_to_neighbours_A": {"Si": [1.68], "Ir": [1.98, 2.04, 2.16]}, "guest_Voronoi_volume_A3": 10.6, "largest_move_of_the_host_A": 0.41, "guest_Bader_charge_e": -1.26, "segregation_energy_eV": -1.73}}, {"form": "in place of Ir, 2.2 Å from the plane (the tightest site)", "such_places_per_nm2": 11.72, "r²SCAN": {"site_without_the_guest": {"neighbours": "12 Ir at a mean 2.71 Å", "Voronoi_volume_A3": 14.2}, "guest_off_that_site_A": 1.18, "guest_to_neighbours_A": {"Ir": [1.96, 1.96, 1.97]}, "guest_Voronoi_volume_A3": 13.4, "largest_move_of_the_host_A": 0.14, "guest_Bader_charge_e": -0.83, "segregation_energy_eV": -0.26}}], "lowest_form": {"segregation_energy_eV": {"r²SCAN": -2.44, "PBEsol": -2.57, "RPBE": -2.38}, "agreement": "The methods agree on the sign. In r²SCAN, PBEsol and RPBE the interface binds the guest. They span 0.19 eV, or 7% of the largest."}, "cohesion": {"method": "The cell is parted between its two materials by 13 Å of vacuum, with a dipole correction, and relaxed. The change in the work of separation is the guest's energy on the faces less that in its lowest form at the interface (Rice and Wang's measure), so a positive one strengthens it and a negative one embrittles it. This is ideal brittle parting, with no plasticity, and it matters only as far as the guest gathers there. r²SCAN relaxed 4 of the potential's forms on the faces. The two materials stay joined at the cell's second interface.", "lab_check": "This sort missed its lab check, of the sign of a guest's effect on adhesion. With the guest in the lowest form that counted on either face, r²SCAN (in some cases r²SCAN+rVV10) had the right sign in 12 of 13 cases where it lowers a measured adhesion, and in 6 of 11 where it raises one (3 of 11 before we found values on oxides' faces unsound, and stopped counting them). With the guest kept on the wire's face those were 9 of 13 and 9 of 11. Most of the measurements are loose, and a bare face can be far more reactive than a real one.", "doubts": ["Some of these results are doubtful; see the notes after them."], "with_the_guest_on_the_face_of_the_wire": {"form": "added, 1.3 Å beyond the outermost plane of the face of Ir", "r²SCAN": {"guest_to_neighbours_A": {"Ir": [2.04, 2.04, 2.04]}, "largest_move_of_the_host_A": 0.08, "guest_Bader_charge_e": -0.82, "change_in_work_function_eV": 0.09, "segregation_energy_eV": -3.75}, "change_in_work_of_separation_eV_per_guest": {"r²SCAN": -1.31, "PBEsol": -1.52, "RPBE": -1.34}, "at_this_coverage": {"r²SCAN": {"J_m2": -0.27, "percent_of_the_clean_work": -6.2}}, "agreement": "The methods agree on the sign. In r²SCAN, PBEsol and RPBE it lowers the work of this parting, which isn't the easiest. They span 0.21 eV, or 14% of the largest."}, "with_the_guest_on_the_face_of_the_other_material": {"form": "added, 1.2 Å beyond the outermost plane of the face of SiC", "r²SCAN": {"guest_to_neighbours_A": {"Si": [1.77, 1.77], "C": [2.4, 2.8, 2.8]}, "largest_move_of_the_host_A": 0.29, "guest_Bader_charge_e": -1.6, "change_in_work_function_eV": -0.02, "segregation_energy_eV": -5.5}, "change_in_work_of_separation_eV_per_guest": {"r²SCAN": -3.06, "PBEsol": -3.4, "RPBE": -3.17}, "at_this_coverage": {"r²SCAN": {"J_m2": -0.64, "percent_of_the_clean_work": -14.4}}, "agreement": "The methods agree on the sign. In r²SCAN, PBEsol and RPBE it lowers the work of separation of the interface. They span 0.34 eV, or 10% of the largest."}, "notes_on_the_results": {"doubts": ["In r²SCAN, PBEsol and RPBE, on the faces, the cell without the guest is magnetic, and the guest can change its moments.", "The clean Ir parts more easily within itself, so this isn't where the joint would break, and its own atoms may also gain by staying on the other face."]}}, "structure": {"about": "The lowest form at the interface, relaxed in r²SCAN, in Å, from the guest outwards. The interface is normal to z.", "cell": [[8.156, 4.709, 0.0], [-8.156, 4.709, 0.0], [0.0, 0.0, 23.485]], "atoms": "O 0.00 0.00 0.00; C 0.54 -0.93 0.97; Si -0.81 1.41 0.22; Ir 0.28 -0.46 -2.05; Si -0.55 -2.40 0.38; Si 2.35 -0.73 0.38; C -2.40 0.99 1.06; C 0.34 2.57 1.06; Si 0.36 -0.63 2.87; Ir -1.07 1.86 -2.04; Ir -2.48 -0.52 -1.98; Ir 1.69 1.89 -1.98; Si -3.17 -0.62 0.32; Si 2.12 2.44 0.32; C 3.06 0.93 1.04; C -2.34 -2.18 1.05; Ir -1.02 -2.82 -1.94; Ir 2.96 -0.53 -1.93; C -1.45 -0.60 3.50; C 1.25 0.96 3.50; Si -2.37 0.97 2.91; Si 0.34 2.54 2.91; Ir 1.69 -2.92 -1.93; C 0.39 -3.83 1.08; C 3.12 -2.25 1.09; Si -0.47 4.12 0.34; Si -3.34 2.47 0.34; Si 3.07 0.96 2.90; Si -2.36 -2.18 2.90; C 1.26 -2.19 3.52; Ir -1.07 0.27 -4.21; Ir 1.66 0.27 -4.18; C -1.47 2.55 3.50; Ir -3.75 1.89 -1.95; Ir 0.25 4.20 -1.96; Ir 0.31 -2.07 -4.16; Si 0.36 -3.77 2.93; Si 3.08 -2.20 2.93; Si 4.84 1.04 0.32; Ir 0.31 2.63 -4.20; Ir 4.40 1.81 -1.95; C -5.06 -0.64 0.86; Ir -2.42 -2.09 -4.19; C 3.98 -0.60 3.50; C -1.46 -3.75 3.50; Ir -5.14 -0.51 -1.99; Ir -2.43 2.64 -4.21; C -4.18 0.94 3.52; Ir 3.02 -2.09 -4.18; Si -1.47 -0.59 5.39; Si 1.25 0.97 5.39; Ir -3.79 0.27 -4.19; Ir 3.03 2.63 -4.19; Si -5.08 -0.62 2.84; C -4.18 -2.17 3.50; C 5.78 -0.60 0.86; Si 1.25 -2.16 5.40; Ir 4.38 0.27 -4.18; Ir 5.73 -0.50 -2.00; Si -6.01 0.99 0.33; C -0.56 0.98 6.00; Si -1.48 2.56 5.39; C -0.57 -2.15 6.00; C 2.15 -0.60 6.00; Si 5.78 -0.60 2.84; Ir 0.32 1.05 -6.41; Ir -1.06 -1.31 -6.40; Si 3.97 -0.59 5.39; Si -1.47 -3.74 5.39; Ir 1.66 -1.32 -6.40; C 2.15 2.55 6.00; C -3.29 -0.60 6.01; Si -4.19 0.97 5.40; Ir -2.42 1.05 -6.38; Ir 3.03 1.04 -6.38; Si -4.19 -2.16 5.39; C -0.57 4.11 6.00; C -3.29 2.56 6.00; Ir -1.05 3.39 -6.41; Ir 0.31 -3.67 -6.38; Ir 1.66 3.41 -6.41; Ir -3.77 -1.32 -6.41; Ir -6.49 0.27 -4.18; C -6.88 -0.62 3.52; C 4.88 0.98 6.00; Ir 4.37 -1.30 -6.41; Si -0.59 1.00 7.90; Si 2.15 -0.56 7.90; Si -0.57 -2.15 7.90; Ir 7.09 0.28 -4.19; Ir -5.12 1.05 -6.40; C -5.99 0.98 6.01; C 0.33 -0.57 8.53; Si -3.29 -0.56 7.90; Si 2.15 2.56 7.90; Ir 0.31 -0.54 -8.59; Ir 5.76 1.05 -6.41; Si -6.90 -0.60 5.40; C -2.39 1.00 8.41; Ir -1.04 1.82 -8.63; C 0.33 2.57 8.50; Si -3.29 2.56 7.90; Si -0.57 4.15 7.90; Ir -2.40 -0.54 -8.63; Ir 1.67 1.82 -8.63; C 3.05 1.00 8.41; C -2.39 -2.14 8.50; Ir -1.05 -2.89 -8.63; Ir 3.03 -0.54 -8.63; C 0.33 -3.71 8.41; Ir 1.67 -2.89 -8.63; C 3.05 -2.14 8.50; Si 4.85 1.00 7.90; Ir 0.32 4.16 -8.63; Ir -3.77 1.82 -8.63; Ir 4.40 1.82 -8.63; C -5.11 -0.57 8.53; Si -6.03 1.00 7.90; Ir -5.12 -0.54 -8.60; C 5.77 -0.57 8.53; Ir 5.75 -0.54 -8.60; Ir 0.32 1.02 10.46; Ir -1.04 -1.37 10.46; Ir 1.71 -1.35 10.46; Ir -2.39 1.00 10.50; Ir -1.03 0.23 -10.81; Ir 1.67 0.22 -10.82; Ir 3.05 1.00 10.50; Ir 0.31 -2.11 -10.82; Ir -1.01 3.36 10.46; Ir 1.68 3.34 10.46; Ir 0.33 -3.71 10.50; Ir -3.73 -1.35 10.46; Ir 0.32 2.58 -10.88; Ir -2.40 -2.13 -10.88; Ir -2.40 2.60 -10.82; Ir 4.40 -1.37 10.46; Ir -3.76 0.22 -10.82; Ir 3.04 -2.13 -10.88; Ir 3.03 2.60 -10.82; Ir 4.41 0.23 -10.81; Ir -5.12 1.02 10.46; Ir 5.75 1.02 10.46; Ir -6.46 0.23 -10.81; Ir 7.11 0.22 -10.82"}, "run_times": ["relaxations with the learned potential PET-MAD, which propose the guest's sites, 3 runs (108 to 144 atoms): 132 to 263 s each on 16 vCPUs (AMD EPYC, Intel Xeon).", "r²SCAN relaxation, 13 runs (108 to 145 atoms): 135 to 767 s each on 8 vCPUs (AMD EPYC, Intel Xeon).", "r²SCAN single point, with a search for lower electronic states, in the DFT code (108 atoms): 302 s on 16 vCPUs (AMD EPYC).", "r²SCAN single point, with a search for lower electronic states, in the DFT code, 13 runs (108 to 145 atoms): 43 to 123 s each on one H200.", "r²SCAN single point, with a search for lower electronic states, in the DFT code (109 atoms): 46 s on one H100.", "PBEsol stresses of the perfect crystal, for its lattice, in the DFT code (1 atoms): 5 s on 16 vCPUs (AMD EPYC).", "PBEsol single point, with a search for lower electronic states, in the DFT code, 7 runs (108 to 145 atoms): 22 to 87 s each on one H200.", "RPBE stresses of the perfect crystal, for its lattice, in the DFT code (1 atoms): 5 s on 16 vCPUs (AMD EPYC).", "RPBE single point, with a search for lower electronic states, in the DFT code, 6 runs (108 to 145 atoms): 23 to 72 s each on one H200.", "RPBE single point, with a search for lower electronic states, in the DFT code (108 atoms): 30 s on one H100.", "r²SCAN relaxation, 2 runs (144 to 145 atoms): 884 to 983 s each on 16 vCPUs (AMD EPYC).", "r²SCAN relaxation, 5 runs (144 to 145 atoms): 37 to 57 s each on one H200."]}